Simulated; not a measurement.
{"formula": "CsRb2Mo3F12", "space_group": "R-3m", "property": "band gap", "method": {"name": "HSE06, without phonons or spin–orbit coupling", "program": "dft", "known_error": "In our one test on a magnet of a 4d or 5d metal HSE06's gap was about 2 eV wider than the measured one, and in 44 magnetic insulators of 3d metals it missed by 0.7 eV on average."}, "notes": ["The least direct gap is taken within one spin.", "Excitations within a partly filled d shell can absorb light far below this gap.", "An atomic sphere holds only a third to three quarters of a 4d or 5d ion's spin.", "Coordinates of k are in the reciprocal axes of the conventional cell.", "The remaining notes are on the crystal's structure and ground state.", "The gap in r²SCAN+U may be too narrow, but a U on Mo or W can also open a gap in a crystal that is really a metal.", "r²SCAN+U can choose the wrong magnetic order, or give one to a crystal that really has none."], "caution": "The crystal's structure or ground state is in some doubt; see the notes after the results.", "structure": {"cell": {"a": 7.795, "c": 19.344}, "sites": [["Cs", "3a", 0, 0, 0], ["Rb", "6c", 0, 0, 0.3728], ["Mo", "9d", 0.5, 0, 0.5], ["F", "18h", 0.1307, 0.8693, 0.145], ["F", "18h", 0.1351, 0.8649, 0.7312]], "relaxed_in": "r²SCAN+U (U = 2.7 eV on Mo)", "starting_structure": "a calculated one from the Alexandria database"}, "values": {"band_gap_eV": 3.64, "gap_type": "between opposite spins", "valence_top_at": "zone-boundary point k = (0, 0, 1.5)", "conduction_bottom_at": "Γ", "least_direct_gap_eV": 3.85, "least_direct_gap_at": "Γ", "sizes_of_the_largest_moments_within_atomic_spheres_μB": {"Mo": 1.69}}, "ground_state": {"method": "r²SCAN+U", "program": "dft", "energy_above_hull_meV_per_atom": 28, "band_gap_eV": 3.82, "magnetic_order": "ferromagnetic", "kind_of_order_is_decided_in_this_method": false}, "notes_on_the_results": {"notes": ["The valence top is in the majority spin, and the conduction bottom in the other.", "The remaining notes are on the crystal's structure and ground state.", "The magnetic order is undecided, since the lowest states are too close to rank with confidence.", "The gap depends on the order: in r²SCAN+U and on the same k-points, another state, with a net moment of 3.0 μB per formula unit, has a gap that is 0.18 eV narrower."]}, "run_times": {"this_property": ["HSE06 single point with band energies (18 atoms, 16 k-points, bands at 2 k-points, spin-polarised): 54 s on 16 vCPUs (Intel Xeon).", "PBEsol+U single point (18 atoms, 2×2×2 k-mesh, spin-polarised): 14 s on 4 vCPUs (Intel Xeon).", "HSE06 single point (18 atoms, 16 k-points, spin-polarised): 19 s on 16 vCPUs (Intel Xeon).", "Together these used 20 vCPU-minutes."]}}